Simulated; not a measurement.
{"formula": "Y2Zr", "space_group": "I4/mmm", "property": "orbital make-up of the electronic states", "method": {"name": "r²SCAN, with Löwdin's projections of the states", "program": "our DFT code", "known_error": "In our tests on 61 crystals, our DFT code and VASP agreed within 0.05 eV on a centre and 1 point on a share nine times in ten, but another choice of orbitals often changes a share by 10 to 60% of itself, and typically moves a centre by 0.1 eV, or by 0.3 for an early metal's d and 0.7 for a metal's p."}, "notes": ["Our DFT code projects the states on free atoms' orbitals, made orthogonal by Löwdin's method, and our own script averages over energy, so counts and shares are approximate.", "A shell's centre is the mean energy of the middle 80% of its filled states, over all its element's atoms, and its marks are the means around their 10% and 90% points. Its count includes its share of the bonds, so a formally empty shell has one too.", "Energies are from the Fermi level, and states are counted down to −17 eV. A shell may have gaps between its marks, so its centre is a mean and needn't be a level. Weight in a distant band can pull a mark far out, and the centre too.", "Densities of states are of both spins, and are converged to about 5%, except beside narrow peaks and in dips. Those at the Fermi level are averaged over about 0.1 eV, so beside a steep edge they take in its tail.", "The rest of the states lies in shells that aren't named, such as most elements' outer s, or in no orbital, as between the atoms. Most metals' empty p shells aren't projected on, so their neighbours' counts and shares take in part of that weight.", "The d shell of Y is wide enough to take in part of the neighbours' states, so its weight in the filled states and at the Fermi level can be too high.", "The remaining notes are on the crystal's structure and ground state.", "r²SCAN can give a metal moments that are too large, or that the real one lacks, and can choose the wrong order."], "caution": "The crystal's structure or ground state is in some doubt; see the notes after the results.", "structure": {"cell": {"a": 3.46, "c": 14.943}, "sites": [["Y", "4e", 0, 0, 0.346], ["Zr", "2a", 0, 0, 0]], "relaxed_in": "r²SCAN", "starting_structure": "a calculated one from the Alexandria database"}, "values": {"filled_shells": {"Y 4d": {"electrons_per_atom": 2.1, "centre_eV": -1.13, "lower_mark_eV": -2.2, "upper_mark_eV": -0.3}, "Zr 4d": {"electrons_per_atom": 3.0, "centre_eV": -1.09, "lower_mark_eV": -2.1, "upper_mark_eV": -0.4}}, "states_at_the_fermi_level_per_eV_per_atom": 1.01, "mean_states_per_eV_per_atom_in_ranges_from_the_fermi_level": {"−1.5 to 0 eV": 1.25, "−0.3 to 0 eV": 0.87, "0 to 0.3 eV": 1.43, "0 to 1.5 eV": 1.49}, "shares_at_the_fermi_level_percent": {"Y 4d": 62, "Zr 4d": 23, "the rest": 15}, "states_at_the_fermi_level_per_eV_per_atom_of_its_element": {"Y 4d": 0.94, "Zr 4d": 0.68}}, "ground_state": {"method": "r²SCAN", "program": "our DFT code", "energy_above_hull_meV_per_atom": 130, "magnetic_order": "antiferromagnetic"}, "notes_on_the_results": {"notes": ["Within 1.5 eV of the Fermi level the density of states, per eV and atom and averaged over about 0.1 eV, is highest (1.80) at +0.90 eV. Within 1.5 eV of the Fermi level it is lowest (0.78) at −0.10 eV.", "The remaining notes are on the crystal's structure and ground state.", "Another structure of this formula, one built by analogy with a form of Sc₂Zr, in space group C2/m, lies 35 meV per atom below the crystal."]}, "run_times": {"this_property": ["Our DFT code, r²SCAN single point with density of states, 2 runs (6 atoms, 448 k-points, 14×14×14 k-mesh for the density of states, spin-polarised): 53 to 86 s each on 16 vCPUs (Intel Xeon)."]}}